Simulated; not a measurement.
{"formula": "HfFe6Si6", "space_group": "P6/mmm", "property": "magnetic moments under pressure", "method": {"name": "r²SCAN, from cells of slightly less and more volume with the shape and atoms relaxed, at 0 K", "program": "dft", "known_error": "In our tests of r²SCAN on three strongly magnetic metals, the net moment's fall with pressure was within 12% of the measured one in two of them, but three times too small in YFe₂, and in 29 crystals whose d ln m/d ln V was 1 or more, another meta-GGA found no magnetic order in half, and typically differed by a factor of two in the rest."}, "notes": ["The values leave out spin–orbit coupling.", "The remaining notes are on the crystal's structure and ground state.", "r²SCAN puts the magnetic metals Cr, Fe and Co too low in energy beside many of their compounds, so one that has been made can seem unstable, most of all where that element is among its competing phases.", "r²SCAN can give a metal moments that are too large, or that the real one lacks, and can choose the wrong order."], "values": {"log_moment_slope_with_log_volume": 1.17, "hydrostatic_bulk_modulus_GPa": 168}, "structure": {"cell": {"a": 4.894, "c": 7.833}, "sites": [["Hf", "1a", 0, 0, 0], ["Fe", "6i", 0.5, 0, 0.2509], ["Si", "2c", "1/3", "2/3", 0], ["Si", "2d", "1/3", "2/3", 0.5], ["Si", "2e", 0, 0, 0.3459]], "relaxed_in": "r²SCAN", "starting_structure": "a guess, made by putting other elements into another crystal's structure, and relaxing or resizing it with learned potentials"}, "ground_state": {"method": "r²SCAN", "program": "dft", "energy_above_hull_meV_per_atom": 7, "magnetic_order": "antiferromagnetic"}, "notes_on_the_results": {"notes": ["With 2% less and more volume (steps of 0.02 in ln V), and the shape and atoms relaxed, in the same magnetic order, the pressure changes by +3.51 and −3.23 GPa, which is a bulk modulus of 168 GPa. Each 1% of volume changes a by 0.37% and c by 0.26%.", "The integral of the spin density's size, which is 1.17 μB per atom, changes by −2.41% when squeezed and by +2.27% when stretched, so d ln m/d ln V is 1.17."]}, "run_times": {"this_property": ["r²SCAN relaxation in a fixed cell, 5 runs (13 atoms, 700 k-points, spin-polarised): from 15 s (1 step) to 53 s (3 steps) on 16 vCPUs, summing to 3.1 min."]}}